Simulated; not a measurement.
{"formula": "Cs2Ac2ZrSe6", "space_group": "C2/m", "property": "point defect", "of": {"defect": "Ba on Cs's site"}, "method": {"name": "HSE06 supercell at one k-point, with the atoms held where r²SCAN+rVV10 left them after a search in PBEsol, and corrected for its size", "program": "VASP 6.6.1, with our DFT code for the band gap and the permittivities, and pydefect 0.10.1 for the correction", "known_error": "Twenty donors' levels were 0.13 eV from measured ones on average, but the eight deeper than 0.1 eV were 0.3 off and the worst 1.2."}, "notes": ["Charges from +1 to −1 were calculated, in a supercell of 55 atoms whose images lie 12.9 Å apart. There, at one mean-value k-point, away from Γ, VASP relaxed ten defect structures with PBEsol, and then, with r²SCAN+rVV10, the best at each charge that the defect held. A relaxation stops, often at its first step in the second functional, once it is predicted to gain under 4 meV more in the first or 8 meV in the second, and that gain is counted. One that runs out of steps may have up to 50 meV left. The size correction (after Kumagai and Oba) uses a static permittivity of 6.8 to 16.9 by axis.", "Only the nearest neighbours are listed, so longer bonds may be left out.", "The remaining notes are on the crystal's structure and ground state.", "The gap in r²SCAN+rVV10 is typically 20 to 30% too narrow, by our tests.", "With spin–orbit coupling a gap in r²SCAN+rVV10 is usually too narrow, so it needn't be nearer the real one than the gap without."], "caution": "Some of these results are doubtful; see the notes after them.", "values": {"host_band_gap_eV": 2.68, "stable_charges": [1, 0], "further_charges_may_be_stable": true, "transition_levels": [{"charges": "+1/0", "above_valence_band_eV": null, "below_conduction_band_eV": null}]}, "structure": {"cell": {"a": 7.598, "b": 12.943, "c": 8.81, "beta": 107.26}, "sites": [["Cs", "4g", 0, 0.174, 0], ["Ac", "4h", 0, 0.334, 0.5], ["Zr", "2c", 0, 0, 0.5], ["Se", "4i", 0.2288, 0, 0.3124], ["Se", "8j", 0.2149, 0.149, 0.6884]], "relaxed_in": "r²SCAN+rVV10", "starting_structure": "a calculated one from the Alexandria database"}, "ground_state": {"method": "r²SCAN+rVV10", "program": "our DFT code", "energy_above_hull_meV_per_atom": 68, "magnetic_order": "none"}, "notes_on_the_results": {"notes": ["VASP then ran HSE06 on three of the defect's structures and on the perfect cell, with the atoms held. Those are the states that were stable in r²SCAN or might become so, and the hybrid hasn't tested any other charge. The valence-band top is the perfect cell's highest level, moved by r²SCAN's step from its k-point to the true top, and the gap of 2.7 eV is HSE06's by our DFT code. These values leave out spin–orbit coupling, which narrows the ground state's gap by 0.14 eV.", "As the Fermi level rises through the gap, the defect's charge goes from +1 to 0. (+1/0) isn't settled: at a charge of 0, the study in r²SCAN, with self-interaction taken out, traps its electron, and the hybrid binds it less than that study does, and by under 0.6 eV if at all, on a structure from that study. It isn't known whether the defect can turn negative.", "Counting from the valence-band top, the study from r²SCAN+rVV10's energies, in the same gap, has (+1/0) at 2.34 eV. That study's energy at a charge of 0 isn't plain r²SCAN's, whose self-interaction tends to spread a carrier. The trapped electron's energy is taken from its orbital, as calculated in the same structure without that carrier.", "At a charge of +1, it has 6 Se at 3.34 to 3.61 Å, where Cs had 6 Se at 3.58 to 3.73 Å and 2 Cs at 4.28 Å (of which 2 Cs are now 4.50 Å away).", "With self-interaction taken out, the study in r²SCAN traps an electron 0.34 eV from the conduction-band bottom, at a charge of 0. Methods can differ by half an eV or more on such a carrier, even on one structure.", "At a charge of −1 the extra electrons spread widely from each of the search's usual starting structures that settled in PBEsol, whose conduction band lies too low. So four distorted starting structures were relaxed again at a k-point where that band lies 0.07 eV higher. None gave a settled structure with those electrons localised in the gap. A DX centre isn't ruled out.", "These further numbers aren't settled. A state at a charge of 0 isn't counted, since a carrier is bound less than in r²SCAN with its self-interaction taken out. If it is counted, then by HSE06's own states, at +1 and 0, (+1/0) lies 0.15 eV below the conduction-band bottom.", "No starting structure put a second electron into the first one's distortion, so a state with two may lie lower than any here, which would deepen its level or add one.", "HSE06 often makes so wide a gap too narrow, by a few tenths of an eV or, in the widest, by over 2 eV, so levels may lie further from one edge or both than is given, and one just inside the true gap may be missed."]}, "run_times": {"this_property": ["Our DFT code, r²SCAN single point, 2 runs (11 atoms): 26 s (3×3×3 k-mesh) and 26 s (100 k-points) on 4 vCPUs.", "Our DFT code, r²SCAN single point with band energies (11 atoms, 3×3×3 k-mesh, bands at 77 k-points): 9 s on 16 vCPUs (AMD EPYC).", "Our DFT code, r²SCAN single point with band energies, 2 runs (11 atoms): 16 s (3×3×3 k-mesh, bands at 10 k-points) and 47 s (48 k-points, bands at 4 k-points) on 4 vCPUs.", "Our DFT code, HSE06 single point with band energies (11 atoms, 3×3×3 k-mesh, bands at 3 k-points): 99 s on 32 vCPUs (AMD EPYC).", "Our DFT code, r²SCAN DFPT Γ-point phonons, permittivity and Born charges with their ground state (11 atoms, 45 k-points, 144-point k-mesh for the field's response in a reduced basis): 19 min on 16 vCPUs (Intel Xeon).", "pydefect, finite-size charge corrections, 19 runs: 2 to 4 s each on 4 vCPUs, summing to 46 s.", "Its runs, timed or not, include those on the perfect crystal, and the semilocal search for the defect's structures."]}}